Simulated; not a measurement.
{"fragment": "CH3CH2CH2CH2", "formula": "C4H9", "face": "C49-TiSi₂(021)", "about": "Part of a network of reactions for the thermal atomic layer deposition of TiSi2 on itself. The slab was cut from the crystal at rev-vdW-DF2's lattice (a = 3.537, b = 13.585, c = 3.572 Å), and is 8.6 Å thick, with its lowest 56% of atoms held and Si outermost. In rev-vdW-DF2 it had the lowest surface energy, by only 0.1%, of 34 endings of 9 low-index faces that aren't polar, each in its smallest cell, at chemical potentials midway between those of the film's equilibria with its two neighbouring solids. In rev-vdW-DF2's tests of this slab with Cl, CO and an adatom, a finer k-mesh than the energies' moved an energy of adsorption by up to 0.010 eV (0.7%), a wider cell (where the site was the same) by 0.01 eV (0.8%), and more held layers by 0.04 eV (3.3%), where the percentages are of those energies' mean size. By rev-vdW-DF2's static energies this ending would take up more Si even at the film's Si-poor limit, so a lone fragment here binds to a face that would probably be partly covered. The solid TiSi2 of a cycle's reactions is the usual form, against which this one's static energy is -0.015 eV an atom in rev-vdW-DF2. The film is taken to be this form of the crystal, though it may grow in another, or be amorphous.", "method": "Plane-wave PAW DFT. rev-vdW-DF2 made the structures and vibrations, from starts that learned potentials proposed, and r²SCAN+rVV10, optB88-vdW and RPBE are single points on those structures. optB88-vdW is close kin to rev-vdW-DF2, so their agreement shows little, and RPBE has no dispersion, so it binds large fragments too weakly. A star marks what is adsorbed. Each fragment is alone in its cell on a clean face, where a film that grows is crowded and rough. Energies are electronic, with no zero-point energy unless they say so. The slab is Ti30Si60, with its lowest 50 atoms held, in a cell of 1.36 nm² by 27.5 Å, with a dipole correction. Its k-mesh is 2×2 shifted for structures and 3×3 for energies, which are extrapolated from a Gaussian smearing of 0.2 eV. Each energy had a search for lower electronic states. rev-vdW-DF2's also tested for a magnet, and the other methods have spin only where it found one. Free molecules and solids were relaxed in rev-vdW-DF2 too, in cells and meshes of their own, and each method has one cutoff for them and the slab. Atoms count as bonded within 1.22 times the sum of their covalent radii plus 0.1 Å, and hollows of different stacking aren't told apart. Wavenumbers are with the slab held still, so by the reduced mass the stretch of a bond to one of its atoms is too low, by up to about half where that atom is much the lighter.", "search": "The learned potential PET-MAD relaxed 112 starts, which were made by docking it at random sites. It then tried 64 changes to the lowest. Another learned potential relaxed 144 more starts. DFT relaxed 5 of the proposed structures.", "known_errors": ["Against 9 binding energies of H, O and small molecules on Ru, Rh and Ir, derived from measurements, the mean absolute error was 0.33 eV (29% of the mean size) in rev-vdW-DF2, 0.49 (43%) in r²SCAN+rVV10, 0.33 (29%) in optB88-vdW and 0.29 (25%) in RPBE. In rev-vdW-DF2, all of them were too strong. RPBE's error is mostly that of NH₃ and two alkanes, which it binds too weakly or not at all. In rev-vdW-DF2, 7 differences between them of over 0.2 eV (0.61 on average) were 25% off, and 100% had the right sign. So rev-vdW-DF2 missed our pass mark (0.2 eV and 25%, with differences under 50% off and 85% right in sign). Trends between faces are barely tested. No measured case had a halogen, a precursor or a large ligand, or was on Mo or a compound.", "A random 75 early fragments were searched again, about three times as hard and from another seed. In rev-vdW-DF2 that found a state over 0.1 eV lower (3% of a mean formation energy) in 6 of them, by at most 0.8 eV. The larger ones among them had had about 50 to 65 starts on PET-MAD, where later ones have 112."], "first_starts_that_became_something_else_on_PET-MAD": {"CH3CH2CHCH2* + H*": 1}, "formation_energy_eV": {"reaction": "4 CH4(g) → CH3CH2CH2CH2* + 3.5 H2(g)", "rev-vdW-DF2": 1.51, "r²SCAN+rVV10": 1.69, "optB88-vdW": 1.48, "RPBE": 2.83, "range": "1.35 eV, 72% of their mean size (0.21 eV without RPBE)", "signs": "agree"}, "in_rev-vdW-DF2": {"bonded": "C to 1 Si; H to 1 Ti", "bonds_to_the_slab_Å": {"C1–Si(s)": [1.93], "H2–Ti(s)": [2.1]}, "own_bonds_Å": {"C1–C4": 1.54, "C4–C7": 1.53, "C7–C10": 1.53}, "bader_charge_e": -0.67, "bader_charges_e": {"C1": -0.68, "C4": 0.05, "C7": 0.05, "C10": 0.02}, "work_function_eV": {"clean": 4.95, "with_it": 4.57}, "d_band_centre_of_the_bonded_atoms_when_clean_eV": 1.01, "largest_move_of_a_slab_atom_Å": 0.17, "poses_and_their_eV_above_it_on_the_structures_mesh": [["C to 1 Si; H to 1 Ti", 0.0], ["C to 1 Si", 0.11]], "structure_Å": "C1 0.00 0.00 1.19; H2 0.69 0.88 1.01; H3 0.70 -0.78 1.55; C4 -0.96 0.46 2.30; H5 -0.34 0.81 3.16; H6 -1.53 1.33 1.95; C7 -1.93 -0.62 2.79; H8 -2.63 -0.86 1.97; H9 -2.54 -0.19 3.59; C10 -1.25 -1.90 3.27; H11 -0.52 -1.69 4.07; H12 -0.71 -2.42 2.46; H13 -1.99 -2.61 3.67; Si(s) -0.79 -0.75 -0.40; Ti(s) 0.96 1.26 -1.03"}, "run_times": ["a search for a fragment's poses with the learned potential PET-MAD (103 atoms): 663 s on 16 vCPUs (AMD EPYC).", "relaxations with a learned potential, and not DFT (103 atoms): 23 s on one shared H100.", "rev-vdW-DF2 relaxation of a slab, 6 runs (90 to 103 atoms): 52 to 729 s each on 16 vCPUs (AMD EPYC, Intel Xeon).", "rev-vdW-DF2 single point on a slab, with a search for lower electronic states, 3 runs (90 to 103 atoms): 22 to 1,367 s each on 16 vCPUs (AMD EPYC, Intel Xeon).", "r²SCAN+rVV10 single point on a slab, with a search for lower electronic states, 2 runs (90 to 103 atoms): 124 to 182 s each on 16 vCPUs (AMD EPYC).", "optB88-vdW single point on a slab, with a search for lower electronic states, 2 runs (90 to 103 atoms): 68 to 75 s each on 16 vCPUs (Intel Xeon).", "RPBE single point on a slab, with a search for lower electronic states, 2 runs (90 to 103 atoms): 38 to 354 s each on 16 vCPUs (AMD EPYC, Intel Xeon).", "rev-vdW-DF2 force constants of an adsorbate by finite differences in the DFT code, 3 runs (103 atoms): 539 to 617 s each on 16 vCPUs (AMD EPYC)."]}